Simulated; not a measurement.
{"formula": "GdScO3", "space_group": "R-3", "property": "phonon spectrum", "method": {"name": "harmonic phonons by finite displacements in r²SCAN", "program": "The DFT code for the forces and phonopy 4.13 for the interpolation, with our own scripts for the force constants and sums", "known_error": "In our tests of r²SCAN on magnetic insulators, mostly with a U, the highest optical frequency at Γ, without any longitudinal shift, was typically 1% from the measured one and at worst 35% (17 crystals), and the entropy, which lacks the spins' part, up to 22% too low (4)."}, "notes": ["The force constants are from frozen waves at 4 distinct wavevectors, on a superlattice that is at least 11 Å across.", "The LO–TO splitting is from Born charges and ε∞ found by perturbation theory with PBEsol, on the crystal as relaxed in PBEsol, so the longitudinal modes and the highest frequency are less sure than the rest.", "The optical frequencies at Γ are without the shift of the longitudinal modes.", "The sums over the modes are given whether or not the crystal survives to each temperature, and leave out anharmonicity, thermal expansion and the spins' part.", "An instability between the calculated wavevectors could be missed, as could a weak one to a uniform strain.", "The Debye temperature is that of a Debye spectrum with the same mean frequency, and can lie far from the usual one, which rests on the sound waves.", "The dispersion's lines are in the reciprocal axes of the conventional cell, and run from Γ up to the wave that doubles the primitive cell. A point with * is interpolated, which is least sure for the lowest branches, and can make a real mode imaginary. At ζ = 0 the longitudinal modes have their shift for that direction.", "Wavevectors q are in the reciprocal axes of the conventional cell.", "The remaining notes are on the crystal's structure and ground state.", "The gap in r²SCAN is typically 20 to 30% too narrow, by our tests.", "r²SCAN can choose the wrong magnetic order, or give one to a crystal that really has none."], "values": {"has_imaginary_modes": false, "highest_frequency_cm-1": 636, "optical_frequencies_at_gamma_cm-1": [128, 163, 163, 187, 187, 213, 244, 271, 271, 301, 301, 313, 313, 325, 359, 371, 371, 396, 396, 417, 436, 452, 452, 491, 491, 567, 614], "highest_longitudinal_frequency_at_gamma_cm-1": 634, "frequencies_at_zone_boundary_cm-1": {"q = (1/2, 0, 1/2)": [56, 76, 90, 110, 143, 155, 177, 213, 222, 238, 269, 273, 288, 290, 301, 334, 337, 350, 374, 381, 388, 411, 417, 427, 456, 469, 564, 573, 616, 627], "q = (0, 1/2, 1)": [72, 79, 99, 116, 125, 153, 169, 212, 223, 239, 241, 275, 282, 289, 307, 337, 340, 357, 368, 382, 386, 414, 433, 439, 455, 465, 542, 576, 601, 621], "q = (0, 0, 3/2)": [86, 86, 86, 130, 130, 145, 204, 205, 205, 236, 263, 263, 295, 295, 326, 326, 326, 349, 376, 376, 396, 396, 440, 440, 497, 497, 505, 545, 616, 636]}, "dispersion_cm-1": {"(ζ, 0, 0)": {"ζ = 0": [0, 0, 0, 128, 163, 163, 187, 198, 213, 244, 271, 271, 301, 313, 313, 325, 338, 359, 371, 396, 396, 417, 436, 446, 452, 491, 491, 567, 614, 634], "ζ = 3/4*": [62, 79, 93, 113, 153, 157, 180, 197, 217, 243, 256, 271, 293, 306, 308, 320, 338, 347, 372, 386, 393, 410, 431, 440, 471, 472, 530, 566, 615, 625], "ζ = 3/2": [72, 79, 99, 116, 125, 153, 169, 212, 223, 239, 241, 275, 282, 289, 307, 337, 340, 357, 368, 382, 386, 414, 433, 439, 455, 465, 542, 576, 601, 621]}, "(ζ, ζ, 0)": {"ζ = 0": [0, 0, 0, 128, 163, 163, 187, 198, 213, 244, 271, 271, 301, 313, 313, 325, 338, 359, 371, 396, 396, 417, 436, 446, 452, 491, 491, 567, 614, 634], "ζ = 1/3*": [64, 79, 86, 120, 125, 159, 177, 198, 212, 252, 259, 280, 292, 299, 307, 326, 344, 351, 368, 382, 387, 398, 418, 428, 451, 466, 569, 574, 611, 618], "ζ = 1/2": [72, 79, 99, 116, 125, 153, 169, 212, 223, 239, 241, 275, 282, 289, 307, 337, 340, 357, 368, 382, 386, 414, 433, 439, 455, 465, 542, 576, 601, 621]}, "(0, 0, ζ)": {"ζ = 0": [0, 0, 0, 128, 163, 163, 187, 187, 244, 268, 271, 271, 301, 301, 313, 313, 325, 371, 371, 387, 396, 396, 436, 452, 452, 491, 491, 561, 614, 624], "ζ = 3/4*": [57, 57, 91, 116, 146, 146, 198, 198, 233, 239, 268, 268, 298, 298, 320, 320, 333, 361, 366, 366, 401, 401, 447, 447, 473, 495, 495, 555, 614, 632], "ζ = 3/2": [86, 86, 86, 130, 130, 145, 204, 205, 205, 236, 263, 263, 295, 295, 326, 326, 326, 349, 376, 376, 396, 396, 440, 440, 497, 497, 505, 545, 616, 636]}}, "density_of_states": {"bin_width_cm-1": 40, "percent_of_modes": [0, 6, 6, 7, 6, 6, 9, 10, 10, 10, 9, 7, 1, 3, 4, 7]}, "mean_frequency_cm-1": 321, "mean_frequency_by_element_cm-1": {"Gd": 136, "Sc": 282, "O": 395}, "debye_temperature_of_the_mean_frequency_K": 615, "widest_gap_cm-1": 0, "zero_point_energy_meV_per_atom": 59.6, "vibrational_free_energy_meV_per_atom": {"50 K": 59, "100 K": 58, "200 K": 48, "298 K": 31, "600 K": -60, "1000 K": -237}, "vibrational_entropy_J_per_K_mol_atoms": {"50 K": 1.4, "100 K": 5.0, "200 K": 13.4, "298 K": 20.6, "600 K": 36.1, "1000 K": 48.3}, "isochoric_heat_capacity_J_per_K_mol_atoms": {"50 K": 2.9, "100 K": 8.1, "200 K": 16.2, "298 K": 20.0, "600 K": 23.5, "1000 K": 24.4}, "isochoric_specific_heat_at_298_K_J_per_g_K": 0.4, "mean_on_site_force_constant_N_per_m": {"Gd": 235, "Sc": 241, "O": 163}, "rms_displacement_along_one_axis_at_298_K_Å": {"Gd": 0.072, "Sc": 0.067, "O": 0.081}, "rms_displacement_along_one_axis_at_0_K_Å": {"Gd": 0.032, "Sc": 0.04, "O": 0.056}, "rms_displacement_by_axis_at_298_K_Å": {"Gd": {"c": 0.073, "perpendicular to c": 0.071}, "Sc": {"c": 0.071, "perpendicular to c": 0.064}, "O": {"c": 0.085, "perpendicular to c": 0.079}}}, "measured": ["Measured on GdScO3 (Pnma): highest zone-centre phonon 669 cm⁻¹ (single crystal, polarized Raman scattering at room temperature)."], "structure": {"cell": {"a": 5.583, "c": 14.856}, "sites": [["Gd", "6c", 0, 0, 0.1352], ["Sc", "6c", 0, 0, 0.3509], ["O", "18f", 0.0266, 0.3072, 0.2539]], "relaxed_in": "r²SCAN", "starting_structure": "a calculated one from the Open Quantum Materials Database"}, "ground_state": {"method": "r²SCAN", "program": "dft", "energy_above_hull_meV_per_atom": 73, "magnetic_order": "antiferromagnetic"}, "notes_on_the_results": {"notes": ["The zone's boundary is listed only where a wave doubles the cell. The softest mode there has 75% of its kinetic energy on Gd and 19% on O. O moves furthest.", "The spectrum has no gap wider than 6 cm⁻¹.", "The forces are those of its calculated antiferromagnetic order at 0 K.", "The remaining notes are on the crystal's structure and ground state.", "The crystal lies 73 meV per atom above another structure of this formula, a measured one (COD 1539552) in space group Pnma."]}, "run_times": {"this_property": ["r²SCAN single point, 11 runs (10 atoms, 4×4×4 k-mesh, spin-polarised): 20 to 27 s each on 4 vCPUs (AMD EPYC), summing to 4.6 min.", "r²SCAN single point, 37 runs (20 atoms, 32 k-points, spin-polarised): 15 to 27 s each on 16 vCPUs (AMD EPYC), summing to 11 min.", "PBEsol single point, 2 runs (10 atoms, spin-polarised): 9 s (4×4×4 k-mesh) and 26 s (7×7×7 k-mesh) on 4 vCPUs (AMD EPYC).", "PBEsol relaxation (10 atoms, 4×4×4 k-mesh, spin-polarised, 6 steps): 15 s on 4 vCPUs (AMD EPYC).", "PBEsol single point with band energies (10 atoms, 7×7×7 k-mesh, bands at 90 k-points, spin-polarised): 8 s on 16 vCPUs (AMD EPYC).", "PBEsol single point with band energies (10 atoms, 7×7×7 k-mesh, bands at 49 k-points, spin-polarised): 34 s on 4 vCPUs (AMD EPYC).", "PBEsol DFPT permittivity and Born charges with their ground state (10 atoms, 4×4×4 k-mesh, further k-points of its own for the field's response, spin-polarised): 16 s on 16 vCPUs (AMD EPYC).", "phonopy, phonon spectrum and thermal properties from given force constants (10 atoms): 6 s on 4 vCPUs (AMD EPYC).", "phonopy, phonon density of states from given force constants (10 atoms): 4 s on 4 vCPUs (AMD EPYC).", "phonopy, phonon dispersion from given force constants (10 atoms): 2 s on 4 vCPUs (AMD EPYC).", "Together these used 3.5 vCPU-hours."]}}